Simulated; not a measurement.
{"formula": "RbYMnWO6", "space_group": "P2_1", "property": "effective masses", "method": {"name": "r²SCAN+U without spin–orbit coupling or phonons, as the bare bands' conductivity masses, averaged over each edge's carriers at 300 K", "program": "The DFT code and BoltzTraP2 26.3.1"}, "notes": ["A carrier's mass is the harmonic mean over directions.", "The distance to the next band is the least at one k-point, among the states within 0.1 eV of the edge.", "Spin–orbit coupling on its heavy atoms can change the masses markedly.", "The moments are held in their order, which a real crystal may have lost at 300 K. Another order, even of nearly the same energy, can halve or double a heavy mass.", "Values are capped at 50 mₑ. A heavier mass is only rough, and the interpolation's noise can make it far too light.", "These masses can depend strongly on the U, and with the same U two codes differed by a quarter in one of our tests. Real carriers in such a crystal may hop as small polarons, which are left out.", "The remaining notes are on the crystal's structure and ground state.", "In our tests on oxides of divalent Mn or Ni, the gap in r²SCAN with a U was mostly too narrow, by up to 1.8 eV.", "r²SCAN+U can choose the wrong magnetic order, or give one to a crystal that really has none."], "caution": "Some of these results are doubtful; see the notes after them.", "values": {"electron_mass_mₑ": 7.1, "electron_masses_by_direction_mₑ": {"along b": 3.7, "at 4° from a": 7.8, "at 4° from the normal to the ab plane": 42}, "electron_density_of_states_mass_mₑ": 6.8, "effective_density_of_conduction_states_at_300_K_per_cm3": 4.4e+20, "distance_to_the_next_conduction_band_of_its_spin_eV": 0.0, "hole_mass_mₑ": 5.3, "hole_masses_by_direction_mₑ": {"along b": 1.8, "along a": "over 50", "normal to the ab plane": "over 50"}, "hole_density_of_states_mass_mₑ": 11, "effective_density_of_valence_states_at_300_K_per_cm3": 9.6e+20, "distance_to_the_next_valence_band_of_its_spin_eV": 0.0}, "structure": {"cell": {"a": 5.36, "b": 5.536, "c": 9.556, "beta": 92.99}, "sites": [["Rb", "2a", 0.2349, 0, 0.0126], ["Y", "2a", 0.2684, 0.0528, 0.5003], ["Mn", "2a", 0.2558, 0.5038, 0.6984], ["W", "2a", 0.2196, 0.4932, 0.2756], ["O", "2a", 0.0617, 0.1897, 0.2615], ["O", "2a", 0.0735, 0.169, 0.7348], ["O", "2a", 0.1333, 0.448, 0.4916], ["O", "2a", 0.2952, 0.5115, 0.0957], ["O", "2a", 0.4271, 0.7626, 0.3485], ["O", "2a", 0.4836, 0.7916, 0.651]], "relaxed_in": "r²SCAN+U (U = 1.7 eV on Mn and 3 eV on W)", "starting_structure": "a calculated one from the Materials Project"}, "ground_state": {"method": "r²SCAN+U", "program": "dft", "energy_above_hull_meV_per_atom": 27, "magnetic_order": "antiferromagnetic"}, "notes_on_the_results": {"notes": ["Holes: 1.82 mₑ along b, 93 along a and 1300 normal to the ab plane, with a harmonic mean of 5.34. Their density-of-states mass, with all bands and valleys, is 11.4 mₑ. Two bands of one spin meet at the edge, to within 5 meV.", "The magnetic cell is twice as large as the crystal's primitive cell. That folds the bands, so the next band can be the same one, brought from another wavevector."], "on_the_method": {"known_error": "We have no test on magnets or on bands as narrow as its electrons' and holes', whose masses depend strongly on the functional and the U, and whose real carriers often hop as small polarons."}}, "run_times": {"this_property": ["r²SCAN+U single point with band energies, 6 runs (40 atoms, 72 k-points, spin-polarised): from 1.7 min (bands at 33 k-points) to 14 min (bands at 320 k-points) on 16 vCPUs (Intel Xeon), summing to 41 min.", "BoltzTraP2, band interpolation and Boltzmann transport (40 atoms, 20 bands, 276 irreducible k-points): 6 s on 4 vCPUs (Intel Xeon).", "Together these used 11 vCPU-hours."]}}